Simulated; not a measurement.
{"formula": "Y2IrAu", "space_group": "Fm-3m", "property": "Mössbauer parameters", "of": {"nucleus": "193Ir"}, "method": {"name": "r²SCAN", "program": "dft", "known_error": "In our tests its isomer shifts missed 7 measured ones by 0.12 mm/s on average, of a range of 2.5, but none was in an alloy."}, "notes": ["The parameters are for atoms at rest. They are calculated with harder PAW data than usual. Velocities are for the γ ray of 73 keV.", "The isomer shift is against Ir metal, from the density at the nucleus by a straight line that is fitted to the measured shifts of 7 sites. So few sites make the known error itself unsure, and five of them are complex ions, which we calculated in salts of our own choice.", "The values leave out spin–orbit coupling."], "caution": "The crystal's structure or ground state is in some doubt; see the notes after the results.", "values": {"sites": {"Ir": {"isomer_shift_mm_per_s": 1.74, "quadrupole_splitting_mm_per_s": 0}}}, "structure": {"cell": {"a": 6.995}, "sites": [["Y", "8c", 0.25, 0.25, 0.25], ["Ir", "4a", 0, 0, 0], ["Au", "4b", 0.5, 0.5, 0.5]], "relaxed_in": "r²SCAN", "starting_structure": "a calculated one from the Materials Project"}, "ground_state": {"method": "r²SCAN", "program": "dft", "energy_above_hull_meV_per_atom": 31, "magnetic_order": "none"}, "notes_on_the_results": {"notes": ["By Löwdin's projections, Ir's d orbitals hold 8.21 electrons. These counts move charge from anions to cations, so they compare only between sites with like neighbours, and to about 0.03 electron.", "The remaining notes are on the crystal's structure and ground state.", "Another structure of this formula, one from Alexandria in space group P4/mmm, lies 19 meV per atom below the crystal."]}, "run_times": {"this_property": ["r²SCAN single point with electric field gradients, 2 runs (4 atoms, 800 eV cutoff): 33 s (17×17×17 k-mesh) and 64 s (23×23×23 k-mesh) on 4 vCPUs (AMD EPYC).", "r²SCAN single point (4 atoms, 14×14×14 k-mesh): 8 s on 4 vCPUs (AMD EPYC).", "Together these used 7.0 vCPU-minutes."]}}